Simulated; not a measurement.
{"formula": "NiMnAsO6", "space_group": "P-31c", "property": "electric field gradients and quadrupole couplings", "method": {"name": "r²SCAN+U (U = 2.4 eV on Ni and 1.7 eV on Mn)", "program": "our DFT code", "known_error": "In our tests on 74 crystals, none a known magnet or with a U, 83 quadrupole couplings lay typically 10% from the measured ones, but small ones can be far off, and in four salts with nearly degenerate d orbitals Fe's Mössbauer splittings were mostly 1.6 to 3 times too large."}, "notes": ["The gradients are for atoms at rest. Vzz is the tensor's principal value of largest size. A coupling is the size of eQVzz/h, for the isotope's tabulated quadrupole moment Q (Stone, IAEA, INDC(NDS)-0833, 2021).", "The gradient at Ni is less sure than the known error says. In our repeats of gradients over 0.3 × 10²¹ V/m² that passed our other checks, our DFT code's and VASP's sizes differed by over a quarter at 17 of 48 sites of Ni and 12 of 44 of Ir, against 4% of all others.", "The gradients are those of the magnetic state, whose order, uneven filling of the orbitals or slight distortion can give a site a gradient or an asymmetry that the structure's symmetry forbids. Where it makes a site's atoms differ, the largest is given. An NQR line leaves out the hyperfine field of that order, which would split it.", "The remaining notes are on the crystal's structure and ground state.", "r²SCAN+U can choose the wrong magnetic order, or give one to a crystal that really has none."], "caution": "Some of these results are doubtful; see the notes after them.", "values": {"sites": {"Ni": {"Vzz_1e21_V_per_m2": 0.13, "asymmetry": 0.0, "isotope": "61Ni", "quadrupole_coupling_size_MHz": 0.493, "highest_NQR_line_MHz": 0.247}, "Mn": {"Vzz_1e21_V_per_m2": 1.5, "asymmetry": 0.0, "isotope": "55Mn", "quadrupole_coupling_size_MHz": 12.0, "highest_NQR_line_MHz": 3.59}, "As": {"Vzz_1e21_V_per_m2": 1.99, "asymmetry": 0.0, "Vzz_axis": "along c", "isotope": "75As", "quadrupole_coupling_size_MHz": 15.0, "highest_NQR_line_MHz": 7.48}, "O": {"Vzz_1e21_V_per_m2": -7.39, "asymmetry": 0.75, "isotope": "17O", "quadrupole_coupling_size_MHz": 4.58, "highest_NQR_line_MHz": 1.26}}}, "structure": {"cell": {"a": 4.833, "c": 8.554}, "sites": [["Ni", "2b", 0, 0, 0], ["Mn", "2c", "1/3", "2/3", 0.25], ["As", "2d", "2/3", "1/3", 0.25], ["O", "12i", 0.0089, 0.3595, 0.6334]], "relaxed_in": "r²SCAN+U (U = 2.4 eV on Ni and 1.7 eV on Mn)", "starting_structure": "a calculated one from the Alexandria database"}, "ground_state": {"method": "r²SCAN+U", "program": "our DFT code", "energy_above_hull_meV_per_atom": 84, "magnetic_order": "ferrimagnetic"}, "notes_on_the_results": {"notes": ["By Löwdin's projections, As's p orbital along the axis of Vzz holds 0.65 electrons, and the two across it 0.67 each on average. These counts move charge from anions to cations, so they compare only between sites with like neighbours, and to about 0.03 electron. In our tests an imbalance of under 0.2 electron followed the gradient poorly.", "At Ni, Mn and O, a coarser mesh of k-points may change the gradient by up to a quarter, or by 0.04 × 10²¹ V/m² where it is small.", "The remaining notes are on the crystal's structure and ground state.", "The Mn ions lie on a symmetry axis and, by a rough count from the net moment, may have their d level partly filled. Uniform strains that split it led to no clearly lower state, but no run started from a Jahn–Teller distortion that alternates from ion to ion. So r²SCAN+U could have missed a gap that needs such a distortion, or an order of the orbitals or charges.", "The electrons with a U may settle in several states, and this is the lowest that a search found in this cell.", "The crystal comes out as a metal with its U, which suits insulators: a U favours moments, and an order of charges or orbitals that would open a gap can be missed."]}, "run_times": {"this_property": ["Our DFT code, r²SCAN+U single point with electric field gradients, 2 runs (18 atoms, spin-polarised): 27 s (600 k-points) and 57 s (1,296 k-points) on 16 vCPUs (AMD EPYC).", "Our DFT code, r²SCAN+U single point (18 atoms, 600 k-points, spin-polarised): 35 s on 16 vCPUs (AMD EPYC).", "Together these used 32 vCPU-minutes."]}}